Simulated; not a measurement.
{"formula": "CaSb2F12", "space_group": "C2", "property": "Bader charges", "method": {"name": "r²SCAN+rVV10, with Bader's analysis of the density", "program": "our DFT code", "known_error": "In our tests on over 100 crystals, our DFT code's and VASP's mean charges of an element differed by 0.01 e in the median, and by about 0.3 e at most, in perchlorates, where our DFT code's match a calculation with all the electrons."}, "notes": ["Sites are numbered by element in the order of the structure's list, and are given only where an element's atoms differ by 0.05 e or more.", "A Bader charge is not an oxidation state: in a salt it's usually smaller, and in an alloy it also counts how the atoms share the space.", "Our own script averages the atoms' charges, and gives any maximum of the density on a bond between two like atoms of a non-metal or metalloid to those atoms.", "The values leave out spin–orbit coupling.", "The remaining notes are on the crystal's structure and ground state.", "The gap of a halide in r²SCAN+rVV10 is typically 25 to 35% too narrow, by our tests."], "caution": "The crystal's structure or ground state is in some doubt; see the notes after the results.", "structure": {"cell": {"a": 5.096, "b": 8.77, "c": 9.594, "beta": 100.7}, "sites": [["Ca", "2a", 0, 0, 0], ["Sb", "4c", 0.0962, 0.6661, 0.2765], ["F", "4c", 0.0956, 0.5188, 0.8573], ["F", "4c", 0.0995, 0.8121, 0.8574], ["F", "4c", 0.1589, 0.1678, 0.8576], ["F", "4c", 0.1881, 0.6643, 0.6269], ["F", "4c", 0.21, 0.0076, 0.6267], ["F", "4c", 0.2154, 0.3262, 0.6263]], "relaxed_in": "r²SCAN+rVV10", "starting_structure": "a calculated one from the Open Quantum Materials Database"}, "values": {"mean_charges_e": {"Ca": 1.73, "Sb": 3.4, "F": -0.71}, "charges_of_unlike_sites_e": {"F1": -0.75, "F2": -0.75, "F3": -0.75, "F4": -0.68, "F5": -0.67, "F6": -0.67}, "mean_basin_volumes_Å3": {"Ca": 12.0, "Sb": 8.3, "F": 15.1}}, "ground_state": {"method": "r²SCAN+rVV10", "program": "our DFT code", "energy_above_hull_meV_per_atom": 7, "magnetic_order": "none"}, "notes_on_the_results": {"notes": ["The remaining notes are on the crystal's structure and ground state.", "The crystal's relaxation began in space group P1 with 15 atoms in the primitive cell, and ended within 0.03 Å of the higher symmetry of space group C2.", "The crystal lies 7 meV per atom above another structure of this formula, one built by analogy with a form of MnSb₂F₁₂, in space group P-1."]}, "run_times": {"this_property": ["Our DFT code, r²SCAN+rVV10 single point with Bader charges (15 atoms, 224 k-points): 19 s on 16 vCPUs (AMD EPYC)."]}}